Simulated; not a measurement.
{"formula": "Ca6Bi2AsP", "space_group": "P2_1/c", "property": "point defect", "of": {"defect": "interstitial H"}, "method": {"name": "r²SCAN+rVV10 supercell at one k-point, searched from several starting structures in PBEsol, corrected for its size, and set against HSE06's band edges", "program": "VASP 6.6.1, with our DFT code for the band edges and the permittivity, and pydefect 0.10.1 for the correction", "known_error": "Hydrogen's levels were 0.07 eV from measured ones on average in eight semiconductors; formation energies were 0.5 eV off for Schottky and Frenkel pairs, nearly all in halides, and a like calculation of neutral oxygen vacancies was 0.8 eV off."}, "notes": ["Charges from +1 to −1 were calculated, in a supercell of 60 atoms whose images lie 10.9 Å apart. There, at one mean-value k-point, away from Γ, VASP relaxed 13 defect structures with PBEsol, and then, with r²SCAN+rVV10, the best at each charge that the defect held. A relaxation stops, often at its first step in the second functional, once it is predicted to gain under 4 meV more in the first or 8 meV in the second, and that gain is counted. One that runs out of steps may have up to 50 meV left. The size correction (after Kumagai and Oba) uses a static permittivity of 17 to 25 by axis.", "H₂ is taken as no richer than at 1000 K and 1 bar, and all else is at 0 K.", "Only its likeliest places were calculated, so a lower one may have been missed. Only the nearest neighbours are listed, so longer bonds may be left out.", "The remaining notes are on the crystal's structure and ground state.", "Without spin–orbit coupling, the gap in r²SCAN+rVV10 of a compound of Pb, Bi or Po can be far wider than the real one, as it is in PbTe and Bi₂Te₃.", "With spin–orbit coupling a gap in r²SCAN+rVV10 is usually too narrow, so it needn't be nearer the real one than the gap without."], "structure": {"cell": {"a": 7.514, "b": 7.875, "c": 13.065, "beta": 125.12}, "sites": [["Ca", "4e", 0.1447, 0.0444, 0.2525], ["Ca", "4e", 0.2504, 0.6944, 0.054], ["Ca", "4e", 0.3635, 0.1993, 0.0547], ["Bi", "4e", 0.2678, 0.0653, 0.7499], ["As", "2a", 0, 0, 0], ["P", "2d", 0.5, 0, 0.5]], "relaxed_in": "r²SCAN+rVV10", "starting_structure": "a calculated one from the Alexandria database"}, "values": {"host_band_gap_eV": 1.37, "stable_charges": [1, -1], "transition_levels": [{"charges": "+1/-1", "above_valence_band_eV": 0.45, "below_conduction_band_eV": 0.92}], "formation_energy_with_fermi_level_at_valence_band_top_eV": {"+1": 0.58, "-1": 1.48}, "formation_energy_with_fermi_level_in_mid_gap_eV": 0.8, "growth_for_these_energies": {"favours_the_defect": "most", "chemical_potentials_from_elements_at_0_K_eV": {"H": -0.71}, "in_equilibrium_with": ["H₂ gas at 1000 K and 1 bar"]}}, "ground_state": {"method": "r²SCAN+rVV10", "program": "our DFT code", "energy_above_hull_meV_per_atom": 6, "magnetic_order": "none"}, "notes_on_the_results": {"notes": ["Aligned by the mean electrostatic potential, HSE06's valence-band top lies 0.14 eV below r²SCAN+rVV10's, and its conduction-band bottom 0.06 eV below r²SCAN+rVV10's, whose gap is 1.28 eV with the supercell's settings. These values leave out spin–orbit coupling, which narrows the ground state's gap by 0.28 eV. Unless it is said below, a deep level stays put while those edges move, so its depth changes by that edge's shift.", "The level (+1/−1) takes more than one electron at once (negative U), and there the charge 0 lies 0.15 eV higher with its hole self-trapped (and its self-interaction taken out).", "At a charge of +1, it has 1 P at 1.47 Å. At a charge of −1, it has 4 Ca at 2.27 to 2.44 Å.", "The following capture's numbers are only for information, and aren't settled, since one of its two states is never stable. At a charge of 0 the defect can capture an electron from the conduction-band bottom, which frees 1.07 eV. The atoms then move, by 4.9 amu^½ Å in mass-weighted distance, and give 0.38 eV to phonons, so the emission peaks at 0.69 eV. Of that relaxation, 0.10 eV is the correction for the cell's size, mostly for the ions' polarisation beyond it. The motion and its forces are only those within the cell. By the forces that set off that motion, the phonons' mean energy is 40 meV, and so the Huang–Rhys factor is 9.6. That makes the band 0.29 eV wide at half its height in the cold, and 0.36 eV at 300 K. The two states' parabolas cross 0.31 eV up, which is the classical barrier to capture without light. Any error in HSE06's gap passes into these energies. This capture is at the level (0/−1), 0.30 eV above the valence-band top and 1.07 eV below the conduction-band bottom. That isn't among the levels above, since the state at a charge of 0 misses being stable by 0.15 eV where it comes nearest. In that state the hole traps itself. 44% of its orbital is on one Bi, with 17% on one As nearby. The Bi's 8 bonds to Ca, of 3.19 to 3.93 Å, change by between −0.09 and +0.21 Å.", "With the Fermi level at the valence-band top, the formation energy is 1.18 eV at a charge of 0. By these runs that charge is never stable."]}, "run_times": {"this_property": ["Our DFT code, r²SCAN single point (20 atoms, 18 k-points): 19 s on 4 vCPUs (AMD EPYC).", "Our DFT code, r²SCAN single point (20 atoms, 72 k-points): 20 s on 16 vCPUs (AMD EPYC).", "Our DFT code, r²SCAN single point with band energies (20 atoms, 18 k-points, bands at 53 k-points): 23 s on 16 vCPUs (AMD EPYC).", "Our DFT code, r²SCAN single point with band energies (20 atoms, 18 k-points, bands at 5 k-points): 26 s on 4 vCPUs (AMD EPYC).", "Our DFT code, HSE06 single point (20 atoms, 24 k-points): 3.4 min on 32 vCPUs (Intel Xeon).", "Our DFT code, r²SCAN single point with band energies (20 atoms, 36 k-points, bands at 4 k-points): 7 s on 16 vCPUs (AMD EPYC).", "Our DFT code, r²SCAN DFPT Γ-point phonons, permittivity and Born charges with their ground state (20 atoms, 36 k-points, further k-points of its own for the field's response): 4.8 min on 16 vCPUs (Intel Xeon).", "pydefect, finite-size charge corrections, 21 runs: 1 to 3 s each on 4 vCPUs, summing to 40 s.", "Its runs, timed or not, include those on the perfect crystal, and any on an element, but not those behind its hull of competing phases."]}}